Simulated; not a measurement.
{"formula": "Nb2WO7F", "space_group": "Cmmm", "property": "relaxed structure and formation energy", "method": {"name": "r²SCAN+U (U = 3 eV on W)", "program": "dft", "known_error": "On oxides and halides with a U in our tests, it missed measured formation enthalpies by 0.03 eV per atom and volumes by 1% on average. Its competing phases and elements may have used any of our builds. Put on one zero, their energies agreed within 0.13 meV per atom in nine of ten, but about one magnetic run in fifty ended in another state."}, "notes": ["A learned potential took the relaxation's first steps, and DFT finished it. No distortion of lower symmetry was looked for, except any that an order of spins or orbitals brings, so the crystal may be unstable against one.", "The values with spin–orbit coupling rest on a further run, with no atom moved and the spins started along c. All the others leave it out.", "The hull is built from a list of measured and predicted phases of these elements, in the same method. Most of those were relaxed by a learned potential and then loosely by DFT, which in a few left the potential's cell as it was.", "The energies of the metals with a U, and of O₂, F₂ and Cl₂, each have a shift that is fitted to measured formation enthalpies.", "In our tests on fluorides of Cr and Co, the method favoured the metal's higher valence by about 0.2 eV per metal atom, which bears on the energy above the hull.", "The states at the Fermi level are averaged over about 0.1 eV.", "A label such as O1 counts that element's sites, in the structure's order.", "The formation energy is relative to bcc Nb, W's fitted energy, O₂'s fitted energy and F₂'s fitted energy.", "Our list of phases has no other structure of this formula, so none was compared.", "The formation energy isn't corrected for spin–orbit coupling.", "The magnetic orders were compared without spin–orbit coupling, which is strong on W, and can change which is lowest.", "r²SCAN+U can choose the wrong magnetic order, or give one to a crystal that really has none.", "A U can give moments to a compound with one d electron that really has none, as it does the metal SrVO₃, and VO₂, whose ions really pair."], "caution": "Some of these results are doubtful; see the notes after them.", "values": {"formation_energy_eV_per_atom": -2.755, "energy_above_hull_meV_per_atom": 30, "band_gap_eV": 0.0, "states_at_fermi_level_per_eV_per_atom": 0.16, "unenhanced_sommerfeld_coefficient_mJ_per_K2_per_mol_of_atoms": 0.39, "density_g_per_cm3": 6.34, "volume_Å3_per_atom": 11.92, "magnetic_order": "antiferromagnetic", "kind_of_order_is_decided_in_this_method": true, "net_moment_μB_per_formula_unit": 0.0, "band_gap_with_spin_orbit_eV": 0.0, "states_at_fermi_level_with_spin_orbit_per_eV_per_atom": 0.18, "dimensions_of_bonding": 3, "is_polar": false, "nearest_neighbours_Å": {"W–O": 1.91, "Nb–O": 1.92, "Nb–F": 2.08}, "neighbours": {"Nb": "6 O (2 at 1.92, 2 at 2.08 and 2 at 2.10 Å) and 1 F at 2.08 Å [NbO₆F pentagonal bipyramid]", "W": "6 O (2 at 1.91 and 4 at 1.95 Å) [WO₆ octahedron, angles 78 to 102°]", "O1": "2 W at 1.91 Å (180° apart)", "O2": "2 Nb at 1.92 Å (176° apart)", "O3": "1 W at 1.95 Å and 2 Nb at 2.08 and 2.10 Å", "F": "2 Nb at 2.08 Å (180° apart)"}, "shortest_distances_of_other_pairs_Å": {"Nb–W": 3.21, "Nb–Nb": 3.43, "W–W": 3.83}, "lowest_mixture_of_other_formulas": [{"formula": "NbO2F", "space_group": "P3_121", "share_of_atoms": 0.364, "formation_energy_eV_per_atom": -3.177, "structure_is_from": "our own calculations"}, {"formula": "Nb12WO33", "space_group": "C2", "share_of_atoms": 0.348, "formation_energy_eV_per_atom": -2.929, "structure_is_from": "the Materials Project"}, {"formula": "W17O47", "space_group": "P2/m", "share_of_atoms": 0.186, "formation_energy_eV_per_atom": -2.182, "structure_is_from": "the Materials Project"}, {"formula": "WO2", "space_group": "P4_2/mnm", "share_of_atoms": 0.101, "formation_energy_eV_per_atom": -1.988, "structure_is_from": "the Materials Project"}], "energy_above_that_mixture_meV_per_atom": 30}, "structure": {"cell": {"a": 6.473, "b": 10.583, "c": 3.828}, "sites": [["Nb", "4i", 0, 0.3032, 0], ["W", "2a", 0, 0, 0], ["O", "2d", 0, 0, 0.5], ["O", "4j", 0, 0.3091, 0.5], ["O", "8p", 0.1908, 0.1429, 0], ["F", "2b", 0.5, 0, 0]], "relaxed_in": "r²SCAN+U (U = 3 eV on W)", "before_relaxation": {"source": "a calculated one, made by putting other elements into a structure from the Materials Project or the Crystallography Open Database and relaxing it with the learned potential PET-OMat", "space_group": "Cmmm", "cell": {"a": 6.533, "b": 10.914, "c": 3.879}, "sites": [["Nb", "4i", 0, 0.3033, 0], ["W", "2a", 0, 0, 0], ["O", "2d", 0, 0, 0.5], ["O", "4j", 0, 0.3166, 0.5], ["O", "8p", 0.1871, 0.1477, 0], ["F", "2b", 0.5, 0, 0]]}}, "notes_on_the_results": {"notes": ["Through its 6 O and 1 F, Nb shares edges with 2 Nb and 1 W, and corners with 3 Nb and 2 W. Through its 6 O, W shares edges with 2 Nb, and corners with 4 Nb and 2 W (W–O–W 180°).", "Occupations of the d shells' natural orbitals, out of 1 for each spin, with U = 3 eV on W: W, majority 0.65, 0.53, 0.37 × 2, 0.21 and minority 0.36 × 2, 0.29, 0.27, 0.20.", "The electrons with a U may settle in several states, and this is the lowest that a search found in this cell.", "Its Fermi level lies about 1.7 eV above a gap of about 1.0 eV, with 2 electrons between them for every 22 atoms.", "The crystal comes out as a metal with its U, which suits insulators: a U favours moments, and an order of charges or orbitals that would open a gap can be missed.", "Spin–orbit coupling takes its largest spin moment from 0.32 to 0.20 μB."]}, "run_times": {"relaxation_and_ground_state": ["r²SCAN+U single point, 19 runs: from 5 s (11 atoms, 144 k-points, light settings) to 40 s (22 atoms, 24 k-points, spin-polarised, light settings) on 4 vCPUs, summing to 6.0 min.", "r²SCAN+U single point, 4 runs (spin-polarised): from 13 s (22 atoms, 120 k-points, light settings) to 54 s (22 atoms, 352 k-points) on 16 vCPUs (Intel Xeon), summing to 2.1 min.", "r²SCAN+U search for the lowest filling of the orbitals, 2 runs (spin-polarised, light settings): 30 s (11 atoms, 36 k-points) and 67 s (22 atoms, 12 k-points) on 4 vCPUs (Intel Xeon).", "r²SCAN+U relaxation, 3 runs (spin-polarised): from 28 s (11 atoms, 288 k-points, 6 steps) to 46 s (22 atoms, 352 k-points, 4 steps) on 16 vCPUs (Intel Xeon), summing to 1.7 min.", "r²SCAN+U single point with band energies (22 atoms, 352 k-points, bands at 252 k-points, spin-polarised): 64 s on 16 vCPUs (Intel Xeon).", "r²SCAN+U single point with density of states (22 atoms, 72 k-points, 576-point k-mesh for the density of states, spin-polarised): 20 s on 16 vCPUs (AMD EPYC).", "r²SCAN+U+SOC single point with density of states (22 atoms, 72 k-points, 576-point k-mesh for the density of states): 70 s on 16 vCPUs (AMD EPYC).", "Together these used 2.2 vCPU-hours."]}}